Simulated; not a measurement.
{"formula": "LiBrF6", "space_group": "C2/m", "property": "orbital make-up of the electronic states", "method": {"name": "r²SCAN+rVV10, with Löwdin's projections of the states", "program": "our DFT code", "known_error": "In our tests on 61 crystals, our DFT code and VASP agreed within 0.05 eV on a centre and 1 point on a share nine times in ten, but another choice of orbitals often changes a share by 10 to 60% of itself, and typically moves a centre by 0.1 eV, or by 0.3 for an early metal's d and 0.7 for a metal's p."}, "notes": ["Our DFT code projects the states on free atoms' orbitals, made orthogonal by Löwdin's method, and our own script averages over energy, so counts and shares are approximate.", "A shell's centre is the mean energy of the middle 80% of its filled states, over all its element's atoms, and its marks are the means around their 10% and 90% points. Its count includes its share of the bonds, so a formally empty shell has one too.", "What a shell has below the lowest energy that is counted, as in the 2s bands of N, O and F, is left out, so its count can be short.", "Energies are from the valence-band top, and states are counted down to −12 eV. A shell may have gaps between its marks, so its centre is a mean and needn't be a level. Weight in a distant band can pull a mark far out, and the centre too.", "The shares of the highest filled and the lowest empty state are means over any states that are degenerate with them. Those within 0.3 eV can differ, since a flatter band nearby can outweigh that state.", "The rest of the states lies in shells that aren't named, such as most elements' outer s, or in no orbital, as between the atoms. Most metals' empty p shells aren't projected on, so their neighbours' counts and shares take in part of that weight.", "These states are calculated without spin–orbit coupling, which would split Br 4p.", "The remaining notes are on the crystal's structure and ground state.", "The gap of a halide in r²SCAN+rVV10 is typically 25 to 35% too narrow, by our tests."], "structure": {"cell": {"a": 4.901, "b": 8.411, "c": 4.883, "beta": 104.02}, "sites": [["Li", "2a", 0, 0, 0], ["Br", "2d", 0, 0.5, 0.5], ["F", "4i", 0.2502, 0, 0.735], ["F", "8j", 0.2249, 0.3489, 0.7364]], "relaxed_in": "r²SCAN+rVV10", "starting_structure": "a calculated one from the Alexandria database"}, "values": {"filled_shells": {"Br 4p": {"electrons_per_atom": 2.2, "centre_eV": -7.17, "lower_mark_eV": -7.4, "upper_mark_eV": -6.9}, "F 2p": {"electrons_per_atom": 5.4, "centre_eV": -2.73, "lower_mark_eV": -5.6, "upper_mark_eV": -1.4}}, "shares_within_0.3_eV_of_the_valence_band_top_percent": {"F 2p": 82, "the rest": 18}, "shares_within_0.3_eV_of_the_conduction_band_bottom_percent": {"Br 4p": 52, "F 2p": 43, "the rest": 5}, "shares_of_the_highest_filled_state_percent": {"F 2p": 82, "the rest": 18}, "shares_of_the_lowest_empty_state_percent": {"Br 4p": 53, "F 2p": 42, "the rest": 6}}, "ground_state": {"method": "r²SCAN+rVV10", "program": "our DFT code", "energy_above_hull_meV_per_atom": 58, "magnetic_order": "none"}, "notes_on_the_results": {"notes": ["The remaining notes are on the crystal's structure and ground state.", "An estimate puts this formula's other structure higher. It rests on a stored DFT result in our DFT code's r²SCAN, shifted by a fit to the scale of our DFT code's r²SCAN+rVV10. Only the shift depends on a structure that a learned potential relaxed."]}, "run_times": {"this_property": ["Our DFT code, r²SCAN+rVV10 single point with density of states (8 atoms, 6×6×6 k-mesh, 2,352-point k-mesh for the density of states): 18 s on 16 vCPUs (Intel Xeon)."]}}